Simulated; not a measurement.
{"formula": "Cs2Y2NpS6", "space_group": "C2/m", "property": "magnetic ordering temperature, exchange couplings and magnons", "method": {"name": "r²SCAN linear response, with a classical Monte Carlo", "program": "The DFT code and UppASD 6.0.2", "known_error": "Our tests had too few crystals with such spins to give its error."}, "notes": ["These values belong to the calculated collinear order, which may well not be the real one, and another order would have others.", "The spins are turned slightly, with all the electrons free to relax, and the energy is mapped on E = −Σ J e·e over pairs of unit vectors, so a positive J favours parallel spins.", "The response is on a k-mesh of 36 points, with 232 empty bands and a smearing of 0.05 eV.", "The Curie–Weiss temperature is much rougher than an ordering temperature, and can have the wrong sign where couplings compete.", "With the same couplings, quantum spins S would have mean-field and Curie–Weiss temperatures (S + 1)/S times as large as these classical ones.", "The remaining notes are on the crystal's structure and ground state.", "A partly filled 5f shell has several states in r²SCAN, and a calculation can end in one that is up to 0.1 eV per atom above the lowest, with another gap and another ranking of the magnetic orders.", "The ground state's moments on neptunium are the spins alone, without the orbital moments that spin–orbit coupling brings. The real moments on neptunium, and their order, may be quite different, or they may vanish.", "r²SCAN puts the filled 5f levels of neptunium too high and the empty ones too low, so the real gap may be much wider than r²SCAN's.", "With spin–orbit coupling a gap in r²SCAN+rVV10 is usually too narrow, so it needn't be nearer the real one than the gap without.", "r²SCAN+rVV10 can choose the wrong magnetic order, or give one to a crystal that really has none."], "caution": "Some of these results are doubtful; see the notes after them.", "structure": {"cell": {"a": 6.95, "b": 12.032, "c": 8.5, "beta": 106.15}, "sites": [["Cs", "4g", 0, 0.1685, 0], ["Y", "4h", 0, 0.3336, 0.5], ["Np", "2c", 0, 0, 0.5], ["S", "4i", 0.2671, 0, 0.3215], ["S", "8j", 0.2246, 0.1645, 0.6787]], "relaxed_in": "r²SCAN+rVV10", "starting_structure": "a calculated one from the Alexandria database"}, "values": {"neel_temperature_K": null}, "ground_state": {"method": "r²SCAN+rVV10", "program": "dft", "energy_above_hull_meV_per_atom": 0, "magnetic_order": "antiferromagnetic", "kind_of_order_is_decided_in_this_method": false}, "notes_on_the_results": {"notes": ["Because of the f moments of Np, none of the figures below is given as a value.", "In this calculation it is an insulator. Its spins are Np 3.00 μB, with what they induce around them. Spin–orbit coupling is left out, and the functional describes the f moments of Np badly, so what follows may be far from the truth.", "The chief couplings in meV, each with the first atom's number of such neighbours and how their spins lie: Np–Np −0.11 to −0.08 (6 at 6.95 Å, 67% opposed).", "All of one atom's couplings add up to: Np +0.19 meV. In such a sum each counts as positive where it favours this order. The model fades them out between 7 and 14 Å, and each sum is of the faded ones, though the chief couplings are given whole. Pairs that the crystal's symmetry relates have different couplings in this order, which no Heisenberg model on a rigid lattice would give. The couplings are therefore averaged, and then add up to: Np +0.18 meV. In the model, parallel spins lie 0.39 meV per spin above this order, with the structure held.", "Cooled in UppASD, the model ends in a spiral or canted state, 0.07 meV per spin below this order. That gain is 44.6% of the cooled state's energy. In that state the Np–Np pairs at 6.95 Å that are parallel in this order have a mean cosine of −0.77, and the Np–Np pairs at 6.95 Å that are opposed in this order have a mean cosine of −0.30. That is for the averaged couplings. With those that were calculated, a small turn lowers this order's energy markedly, so a canted state or another order may lie lower.", "In a classical Monte Carlo (UppASD) the cooled state orders at 0.48 K, against 1.2 K in mean field. That state isn't the collinear order that was calculated. Couplings from small turns may not hold so far from the calculated order, so they suggest only that turning some spins would lower it. The Curie–Weiss temperature is −2.4 K for these classical spins.", "In our tests this response put near neighbours' couplings up to about 4 meV too far in favour of the order that it started from. With couplings as weak as these, that can decide whether the order is stable, and raise its temperature and its magnons' energies and speeds.", "The remaining notes are on the crystal's structure and ground state.", "The magnetic order is undecided, since the orders that were compared may have ended in different structures or states."]}, "run_times": {"this_property": ["r²SCAN single point (22 atoms, 24 k-points, spin-polarised, light settings): 74 s on 16 vCPUs (Intel Xeon).", "r²SCAN single point with exchange couplings (22 atoms, 36 k-points, spin-polarised): 11 min on 32 vCPUs (Intel Xeon).", "UppASD, classical Heisenberg Monte Carlo temperature scan with the model's ground state (2 spins and 36 couplings per cell, supercells of some thousands of spins): 83 s on 16 vCPUs (AMD EPYC).", "Together these used 6.4 vCPU-hours."]}}